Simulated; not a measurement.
{"formula": "MgZrNi4", "space_group": "F-43m", "property": "electron–phonon coupling and superconductivity", "method": {"name": "Harmonic phonons and their coupling to the electrons by linear response in r²SCAN, without spin–orbit coupling, and then the isotropic Eliashberg equations, with an assumed μ* of 0.13, the conventional value (arXiv:cond-mat/9604124), which we take at the phonons' root mean square energy", "program": "dft", "known_error": "In our tests on 39 superconductors it gave 0.3 to 5.5 times the measured transition temperature, and typically 1.3 times, on 20 its λ was typically 1.5 times the value inferred from experiment, and a few metals that hardly superconduct, or don't, got transitions of up to 12 K."}, "notes": ["The mesh of phonons stands for a supercell 12 Å wide. The electrons' smearing of 0.4 eV, with which the phonons were calculated, can hide a weak charge-density wave. For the sums over the Fermi surface, the phonons and their coupling were interpolated onto a much denser mesh.", "A transition temperature of zero means that none was found down to 0.1 K."], "caution": "Some of these results are doubtful; see the notes after them.", "structure": {"cell": {"a": 6.803}, "sites": [["Mg", "4a", 0, 0, 0], ["Zr", "4c", 0.25, 0.25, 0.25], ["Ni", "16e", 0.6258, 0.6258, 0.6258]], "relaxed_in": "r²SCAN", "starting_structure": "a calculated one, made by putting other elements into a structure from the Materials Project or the Crystallography Open Database and relaxing it with the learned potential PET-OMat"}, "values": {"electron_phonon_coupling_lambda": 0.14, "lambda_by_the_element_that_moves": {"Mg": 0.01, "Zr": 0.03, "Ni": 0.1}, "three_lowest_branches_share_of_lambda_percent": 28, "most_strongly_coupled_share_of_the_zone_that_gives_half_of_lambda_percent": 42, "superconducting_temperature_K": 0.0, "superconducting_temperature_at_other_mu_star_K": {"0.10": 0, "0.16": 0}, "superconducting_temperature_anisotropic_K": 0.0, "sommerfeld_coefficient_with_phonon_enhancement_mJ_per_K2_per_mol_of_formula_units": 6.8, "states_of_both_spins_at_fermi_level_per_eV_per_atom": 0.42, "plasma_energy_eV": 2.7, "root_mean_square_fermi_speed_1e6_m_per_s": 0.29, "coupling_weighted_logarithmic_mean_phonon_energy_meV": 19, "coupling_weighted_root_mean_square_phonon_energy_meV": 22, "lambda_times_mean_square_phonon_energy_meV2": 66, "phonon_energy_below_which_half_of_lambda_lies_meV": 18, "highest_phonon_energy_meV": 44}, "ground_state": {"method": "r²SCAN", "program": "dft", "energy_above_hull_meV_per_atom": 0, "magnetic_order": "none"}, "notes_on_the_results": {"notes": ["The density of states is averaged over much less than 0.1 eV, and a mean over that range differs from it.", "With an eighth of the points on the mesh for the Fermi surface, λ comes out 5% higher. The full mesh's density of states is within 3% of the converged one. The phonons' own mesh wasn't refined. At q = (0.5, 0.5, 0.5) in the reciprocal axes of the cell that is given, where a distortion would double the primitive cell, the phonons are merely interpolated, so an instability there could be missed."]}, "run_times": {"this_property": ["r²SCAN single point, 2 runs (6 atoms): 7 s (5×5×5 k-mesh) and 15 s (10×10×10 k-mesh) on 4 vCPUs (Intel Xeon).", "r²SCAN relaxation (6 atoms, 8×8×8 k-mesh, 2 steps): 12 s on 4 vCPUs (Intel Xeon).", "r²SCAN DFPT electron–phonon coupling with its ground state, Boltzmann resistivity and Eliashberg equations (6 atoms, 432 k-points, 16-point q-mesh, 16,000-point fine k- and q-mesh): 18 min on 16 vCPUs (Intel Xeon).", "Together these used 4.7 vCPU-hours."]}}